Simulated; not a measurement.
{"material": "amorphous SiO₂/largely crystalline HfO₂ with an oxide layer of 75% Y and 25% Mg", "family": "dipole layers between amorphous silica and largely crystalline hafnia", "design": {"dopant": "Mg", "codopant": "Y", "share": 75}, "added_cations_1e14_per_cm2": {"Mg": 1.81, "Y": 5.44}, "method": "Learned potentials made this structure. NEP89 quenched the two films, and PET-MAD relaxed them, and then, with every mass set to 25 u, melted the middle of the stack at 5000 K, held it at 3200 K for 4.5 ps, cooled it to 1400 K in 9 ps and then to 100 K, and relaxed it. r²SCAN at 500 eV (PAW, Γ point, dipole correction) then relaxed it for up to 12 steps, towards 0.12 eV/Å. Atoms tagged 0 stayed where the potentials put them, and those tagged 2 moved as one body. The undoped stacks' and crystalline oxides' values were calculated beforehand in the DFT code, with the same PAW files. A threshold shift is the vacuum step of a blank, which is the same stack with a layer of HfO₂, less this stack's.", "check_against_measurements": "This method missed its check: for six elements, differences between mean shifts were 0.32 V off, where 0.25 was allowed and predicting no change gives 0.44. That supports a large change's direction, and not its size. The other quantities are unchecked. Measured with Y alone, in other stacks: −0.14 V for 0.1 nm of its oxide, and −0.22 V for 0.7 nm (Zheng et al., IEEE Transactions on Electron Devices, 2022).", "limits": "There is no silicon channel, gate metal or fixed charge, and the layer was put at the interface by hand. The potentials have no explicit long-range electrostatics. PET-MAD's energies favour large dipoles more than r²SCAN's do, so it probably exaggerates differences between layers. The slab's free faces can set its gap. The melt's height is fixed by an assumed volume for each oxide, which the added thickness mostly repeats.", "note": "This is one small glass. Its step scatters from glass to glass by 0.6 to 1.2 V, depending on the layer, so only the mean of many is a prediction. A state's shares are as the DFT code divides it among the atoms, and another division would give other shares.", "zero_of_the_shifts": "The blank only adds HfO₂ to HfO₂, which should shift nothing, yet its vacuum step lies 0.26 ± 0.05 V from that of the stack with no layer, for an unknown cause. So the zero of these shifts is unsure by about that much, and those from the blank were mostly more negative than the measured ones.", "threshold_shift_of_all_cells_V": {"mean": -0.417, "standard_error": 0.074, "cells": 127, "mean_from_the_stack_with_no_layer": -0.151}, "r2SCAN": {"vacuum_step_hafnia_less_silica_eV": -2.718, "slab_gap_eV": 2.701, "highest_filled_state_shares": {"O": 0.94, "Si": 0.04, "Hf": 0.0, "Y": 0.01, "Mg": 0.01}, "lowest_empty_state_shares": {"O": 0.41, "Si": 0.0, "Hf": 0.59, "Y": 0.0, "Mg": 0.0}, "threshold_shift_V": 1.11, "largest_force_left_eV_per_angstrom": 0.069, "dopants": {"Mg": {"effective_coordination_number": 4.03, "oxygen_bond_angstrom": 1.96, "share_of_its_oxygens_on_Si": 0.56, "share_of_its_oxygens_on_Hf": 0.56}, "Y": {"effective_coordination_number": 4.94, "oxygen_bond_angstrom": 2.241, "share_of_its_oxygens_on_Si": 0.54, "share_of_its_oxygens_on_Hf": 0.5}}, "Si_O_Si_bridges": 38, "oxygens_on_one_Si": 20, "O_O_bonds": 0}, "structure_from_the_learned_potentials": {"cell_angstrom": [10.5, 10.5, 29.0], "elements": "O O O Si O Si O Si O O O Si Si O Si O Si O O Si O O O Si Si O O O Si Si O Si O Si O Si O Si O Si O O Si O Si O O O O Si O O O O O O O O O O Si O Si O Si O O O O O Si O Hf Hf O Hf O O O O O O Hf O Hf Hf O Hf O Hf O O O O O Hf Hf Hf O O Hf O Hf O O O O Hf Hf O O O Hf O O O Hf O O Hf O O O Hf O O O O O O Hf O Hf O O O Hf O O Hf O O Hf O O Y O O Mg O Y O O O O O Y Y Y Y Mg O O", "tags": "1110100110100011111010010000001110010101011001001011010100111100100011102221121221221211112211121112121211212121221211222122212121112122121212211111111111111111111", "positions_angstrom": [[2.433, 6.201, 10.075], [6.502, 4.082, 12.134], [4.615, 0.255, 9.904], [3.048, 6.274, 8.55], [5.823, 5.758, 10.041], [3.704, 4.766, 6.085], [3.866, 1.414, 7.596], [6.638, 3.674, 13.749], [10.272, 8.44, 11.999], [5.513, 8.206, 5.47], [6.364, 5.845, 18.213], [8.765, 9.824, 6.403], [5.03, 0.634, 8.412], [2.208, 0.648, 5.647], [3.552, 10.261, 11.012], [7.98, 2.941, 14.422], [5.671, 7.215, 9.157], [7.633, 9.216, 12.906], [8.353, 1.538, 9.977], [8.962, 6.721, 6.594], [6.017, 4.877, 14.668], [8.94, 5.704, 7.874], [10.147, 10.12, 5.559], [1.683, 6.766, 14.914], [7.987, 1.631, 8.39], [7.657, 6.452, 5.624], [0.04, 3.918, 9.031], [5.44, 9.821, 7.521], [5.764, 9.775, 5.914], [8.961, 4.293, 8.671], [3.347, 1.0, 11.985], [6.461, 6.485, 14.693], [1.424, 1.643, 8.947], [3.611, 1.467, 5.995], [2.461, 5.691, 5.482], [9.131, 6.208, 15.732], [8.666, 0.412, 7.593], [9.607, 1.044, 10.853], [1.766, 6.825, 7.729], [1.145, 0.061, 9.096], [6.324, 6.992, 7.668], [8.06, 4.346, 9.995], [1.989, 3.792, 15.056], [6.371, 1.542, 8.463], [6.106, 6.777, 6.062], [10.281, 10.374, 9.939], [8.414, 3.063, 7.741], [5.112, 5.533, 5.659], [2.214, 9.776, 10.113], [1.471, 6.856, 6.12], [6.266, 8.347, 10.071], [2.114, 7.653, 13.634], [4.819, 0.511, 5.319], [0.423, 3.459, 15.191], [8.879, 8.308, 6.999], [7.821, 6.354, 11.742], [3.632, 4.993, 7.706], [3.628, 3.132, 5.673], [3.75, 8.94, 11.941], [0.102, 2.282, 11.103], [9.272, 9.343, 12.825], [5.631, 7.27, 13.532], [1.202, 9.896, 6.065], [1.726, 8.403, 5.586], [7.092, 5.211, 10.972], [1.096, 9.805, 7.67], [4.09, 7.516, 8.749], [7.354, 10.024, 5.586], [9.223, 0.461, 12.315], [2.344, 3.491, 10.622], [1.028, 2.944, 9.914], [10.402, 6.494, 5.852], [4.058, 9.402, 23.247], [9.315, 9.397, 23.259], [5.205, 0.649, 23.681], [4.627, 9.246, 19.63], [1.003, 4.141, 20.139], [0.279, 2.397, 21.863], [0.91, 7.686, 20.037], [5.53, 5.9, 21.862], [5.201, 4.151, 23.677], [3.75, 7.305, 19.083], [4.054, 5.898, 23.247], [8.061, 2.397, 21.676], [9.326, 2.724, 16.098], [1.396, 0.649, 22.145], [6.13, 3.998, 20.033], [1.981, 7.828, 18.186], [0.542, 0.703, 19.913], [10.182, 5.911, 19.725], [0.282, 9.398, 21.864], [8.056, 5.9, 21.676], [3.758, 4.407, 19.193], [8.247, 9.508, 18.02], [2.659, 0.512, 16.302], [1.391, 7.647, 22.141], [5.082, 5.849, 19.698], [4.659, 2.491, 19.553], [6.103, 7.725, 20.041], [2.765, 0.653, 23.62], [9.439, 9.661, 16.323], [10.458, 7.643, 23.675], [1.965, 3.963, 18.358], [5.2, 7.649, 23.678], [2.74, 3.603, 16.496], [5.562, 0.639, 19.959], [8.019, 0.649, 23.638], [1.531, 0.689, 17.862], [4.055, 2.398, 23.249], [6.148, 7.337, 16.043], [2.804, 5.895, 21.658], [2.848, 2.042, 18.805], [1.392, 4.147, 22.142], [2.81, 9.409, 21.66], [8.79, 7.55, 16.611], [5.536, 9.402, 21.868], [7.059, 0.725, 18.123], [8.355, 0.816, 19.7], [2.761, 4.15, 23.616], [9.313, 2.394, 23.259], [0.276, 5.896, 21.859], [1.057, 5.873, 18.159], [8.015, 7.649, 23.633], [6.646, 4.149, 22.158], [10.458, 4.146, 23.677], [5.465, 2.076, 17.747], [2.808, 2.396, 21.659], [8.22, 2.507, 17.866], [2.762, 7.651, 23.61], [10.358, 0.929, 16.465], [7.094, 7.725, 17.873], [2.423, 7.514, 16.179], [9.31, 5.895, 23.258], [8.783, 7.232, 19.239], [8.015, 4.148, 23.632], [8.065, 9.406, 21.677], [9.67, 2.366, 19.706], [10.462, 0.646, 23.68], [0.373, 2.678, 18.035], [6.65, 0.65, 22.162], [2.86, 9.664, 18.735], [5.535, 2.399, 21.869], [6.645, 7.65, 22.159], [7.798, 0.567, 16.072], [9.005, 4.295, 19.636], [4.189, 1.762, 15.68], [9.66, 9.465, 14.406], [5.593, 2.411, 13.785], [6.711, 7.884, 11.86], [2.856, 2.84, 14.088], [9.632, 9.353, 19.782], [8.892, 4.822, 16.595], [5.149, 10.444, 14.715], [2.295, 5.304, 14.56], [0.468, 9.249, 17.746], [5.764, 9.39, 18.014], [7.06, 0.607, 14.001], [4.095, 8.661, 14.214], [3.746, 3.011, 12.124], [1.767, 7.757, 11.395], [7.552, 4.316, 18.337], [0.118, 6.507, 15.183], [8.078, 6.301, 14.506]]}, "structure_after_r2SCAN": {"cell_angstrom": [10.5, 10.5, 29.0], "elements": "O O O Si O Si O Si O O O Si Si O Si O Si O O Si O O O Si Si O O O Si Si O Si O Si O Si O Si O Si O O Si O Si O O O O Si O O O O O O O O O O Si O Si O Si O O O O O Si O Hf Hf O Hf O O O O O O Hf O Hf Hf O Hf O Hf O O O O O Hf Hf Hf O O Hf O Hf O O O O Hf Hf O O O Hf O O O Hf O O Hf O O O Hf O O O O O O Hf O Hf O O O Hf O O Hf O O Hf O O Y O O Mg O Y O O O O O Y Y Y Y Mg O O", "tags": "1110100110100011111010010000001110010101011001001011010100111100100011102221121221221211112211121112121211212121221211222122212121112122121212211111111111111111111", "positions_angstrom": [[2.442, 6.161, 10.06], [6.344, 4.084, 11.965], [4.651, 0.3, 9.922], [3.048, 6.274, 8.55], [5.77, 5.772, 9.959], [3.704, 4.766, 6.085], [3.866, 1.414, 7.596], [6.544, 3.679, 13.562], [10.171, 8.374, 11.715], [5.513, 8.206, 5.47], [6.242, 5.859, 17.844], [8.765, 9.824, 6.403], [5.03, 0.634, 8.412], [2.208, 0.648, 5.647], [3.543, 10.295, 10.984], [7.915, 2.976, 14.143], [5.663, 7.246, 9.122], [7.619, 9.149, 12.814], [8.355, 1.561, 9.98], [8.962, 6.721, 6.594], [5.9, 4.846, 14.514], [8.94, 5.704, 7.874], [10.147, 10.12, 5.559], [1.547, 6.798, 14.63], [7.987, 1.631, 8.39], [7.657, 6.452, 5.624], [0.04, 3.918, 9.031], [5.44, 9.821, 7.521], [5.764, 9.775, 5.914], [8.961, 4.293, 8.671], [3.327, 1.034, 11.944], [6.309, 6.459, 14.456], [1.394, 1.667, 8.861], [3.611, 1.467, 5.995], [2.461, 5.691, 5.482], [9.013, 6.215, 15.449], [8.666, 0.412, 7.593], [9.623, 1.05, 10.82], [1.766, 6.825, 7.729], [1.14, 0.095, 9.055], [6.324, 6.992, 7.668], [8.028, 4.325, 9.967], [1.9, 3.836, 14.692], [6.371, 1.542, 8.463], [6.106, 6.777, 6.062], [10.286, 10.397, 9.899], [8.414, 3.063, 7.741], [5.112, 5.533, 5.659], [2.232, 9.84, 10.05], [1.471, 6.856, 6.12], [6.268, 8.388, 10.009], [1.981, 7.751, 13.418], [4.819, 0.511, 5.319], [0.341, 3.459, 14.787], [8.879, 8.308, 6.999], [7.747, 6.324, 11.667], [3.632, 4.993, 7.706], [3.628, 3.132, 5.673], [3.739, 8.956, 11.861], [0.149, 2.263, 11.079], [9.254, 9.257, 12.643], [5.466, 7.199, 13.293], [1.202, 9.896, 6.065], [1.726, 8.403, 5.586], [7.022, 5.209, 10.866], [1.096, 9.805, 7.67], [4.09, 7.516, 8.749], [7.354, 10.024, 5.586], [9.197, 0.418, 12.252], [2.379, 3.501, 10.46], [1.03, 2.936, 9.857], [10.402, 6.494, 5.852], [3.765, 9.425, 22.87], [9.022, 9.42, 22.882], [4.911, 0.672, 23.304], [4.485, 9.286, 19.243], [0.78, 4.127, 19.755], [-0.015, 2.42, 21.486], [0.715, 7.7, 19.681], [5.237, 5.924, 21.485], [4.908, 4.175, 23.299], [3.604, 7.338, 18.745], [3.761, 5.922, 22.869], [7.767, 2.42, 21.299], [9.286, 2.729, 15.753], [1.102, 0.672, 21.768], [5.95, 4.019, 19.662], [1.836, 7.84, 17.876], [0.411, 0.747, 19.56], [9.998, 5.926, 19.332], [-0.012, 9.422, 21.487], [7.763, 5.924, 21.298], [3.598, 4.437, 18.831], [8.088, 9.524, 17.674], [2.561, 0.46, 15.958], [1.097, 7.671, 21.764], [4.941, 5.864, 19.293], [4.521, 2.515, 19.147], [5.936, 7.752, 19.66], [2.471, 0.677, 23.243], [9.346, 9.655, 16.0], [10.164, 7.667, 23.297], [1.817, 3.994, 17.993], [4.907, 7.673, 23.301], [2.593, 3.623, 16.161], [5.447, 0.676, 19.612], [7.726, 0.673, 23.261], [1.426, 0.694, 17.492], [3.762, 2.422, 22.872], [5.966, 7.379, 15.758], [2.51, 5.919, 21.28], [2.704, 2.076, 18.43], [1.099, 4.17, 21.765], [2.516, 9.433, 21.282], [8.661, 7.546, 16.336], [5.242, 9.425, 21.49], [6.96, 0.76, 17.731], [8.251, 0.852, 19.31], [2.468, 4.174, 23.238], [9.019, 2.418, 22.882], [-0.018, 5.919, 21.482], [0.91, 5.891, 17.812], [7.722, 7.673, 23.255], [6.353, 4.173, 21.781], [10.164, 4.169, 23.3], [5.335, 2.095, 17.37], [2.515, 2.42, 21.281], [8.089, 2.522, 17.479], [2.468, 7.674, 23.233], [10.28, 0.92, 16.116], [6.946, 7.767, 17.548], [2.304, 7.503, 15.915], [9.017, 5.918, 22.881], [8.618, 7.275, 18.924], [7.721, 4.172, 23.255], [7.771, 9.43, 21.299], [9.538, 2.419, 19.312], [10.169, 0.669, 23.302], [0.219, 2.725, 17.634], [6.357, 0.674, 21.784], [2.712, 9.688, 18.393], [5.242, 2.422, 21.491], [6.352, 7.673, 21.782], [7.744, 0.554, 15.704], [8.805, 4.325, 19.274], [4.067, 1.746, 15.31], [9.793, 9.266, 14.178], [5.524, 2.404, 13.585], [6.647, 7.858, 11.768], [2.828, 2.92, 13.764], [9.47, 9.389, 19.409], [8.821, 4.825, 16.305], [5.09, 10.432, 14.462], [2.19, 5.363, 14.25], [0.33, 9.26, 17.432], [5.609, 9.442, 17.645], [6.956, 0.598, 13.67], [3.997, 8.644, 14.094], [3.838, 3.05, 11.849], [1.722, 7.791, 11.208], [7.418, 4.326, 17.907], [-0.005, 6.492, 14.901], [7.92, 6.302, 14.27]]}, "run_times": ["melt and quench of 2 cells with the learned potential PET-MAD, 64 runs (163 atoms): 2,088 to 6,359 s each on 4 vCPUs (AMD EPYC, Intel Xeon).", "r²SCAN relaxation, 127 runs (163 atoms): 118 to 863 s each on 16 vCPUs (AMD EPYC, Intel Xeon).", "HSE06 single point, 4 runs (163 atoms): 732 to 803 s each on 16 vCPUs (AMD EPYC, Intel Xeon)."]}